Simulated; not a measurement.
{"formula": "K6Br5", "space_group": "C2/m", "property": "Bader charges", "method": {"name": "r²SCAN+rVV10, with Bader's analysis of the density", "program": "our DFT code", "known_error": "In our tests on over 100 crystals, our DFT code's and VASP's mean charges of an element differed by 0.01 e in the median, and by about 0.3 e at most, in perchlorates, where our DFT code's match a calculation with all the electrons."}, "notes": ["A Bader charge is not an oxidation state: in a salt it's usually smaller, and in an alloy it also counts how the atoms share the space.", "Our own script averages the atoms' charges, and gives any maximum of the density on a bond between two like atoms of a non-metal or metalloid to those atoms.", "The remaining notes are on the crystal's structure and ground state.", "r²SCAN+rVV10 can choose the wrong magnetic order, or give one to a crystal that really has none."], "caution": "The crystal's structure or ground state is in some doubt; see the notes after the results.", "values": {"mean_charges_e": {"K": 0.81, "Br": -0.86}, "mean_basin_volumes_Å3": {"K": 24.4, "Br": 49.2}, "electrons_outside_the_atoms_per_formula_unit": 0.53}, "structure": {"cell": {"a": 8.026, "b": 13.897, "c": 8.026, "beta": 109.5}, "sites": [["K", "4i", 0.2515, 0, 0.7501], ["K", "8j", 0.2514, 0.1658, 0.2514], ["Br", "2a", 0, 0, 0], ["Br", "4g", 0, 0.332, 0], ["Br", "4h", 0, 0.1664, 0.5]], "relaxed_in": "r²SCAN+rVV10", "starting_structure": "a calculated one from the Alexandria database"}, "ground_state": {"method": "r²SCAN+rVV10", "program": "our DFT code", "energy_above_hull_meV_per_atom": 37, "magnetic_order": "ferromagnetic", "kind_of_order_is_decided_in_this_method": false}, "notes_on_the_results": {"notes": ["The density has maxima away from the nuclei, whose 0.53 electrons per formula unit belong to no atom.", "The basins leave out 7% of the cell, where the density is under 0.001 electrons per bohr³ or belongs to no atom.", "The remaining notes are on the crystal's structure and ground state.", "The magnetic order is undecided, since a rougher run with opposed spins, which are slight within the atomic spheres, ended near or below parallel spins and wasn't followed up.", "In r²SCAN+rVV10, a gap as narrow as this crystal's is often half the real one, or less."]}, "run_times": {"this_property": ["Our DFT code, r²SCAN+rVV10 single point with Bader charges (11 atoms, 6×6×6 k-mesh, spin-polarised): 54 s on 16 vCPUs (Intel Xeon)."]}}